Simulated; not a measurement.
{"formula": "UO2(IO3)2", "space_group": "P2_1/c", "property": "dielectric response", "method": {"name": "r²SCAN perturbation theory, at 0 K", "program": "dft", "known_error": "In our tests against measurements, in r²SCAN, electronic permittivities under 5, in transition metals' compounds, were typically 10% off (4 crystals), and static ones under 20 were 4% off (85, mostly measured at room temperature), but no tested crystal had Pa or a heavier actinide."}, "notes": ["The indices and the reflectance, at normal incidence, hold well below the gap and above the vibrations, and the polarisability is by Clausius and Mossotti's relation. A single permittivity is a mean over directions, and the single index and the reflectance follow from the mean electronic permittivity. The principal indices are listed lowest first, and the birefringence is their spread.", "Tensors have x along a and y in the plane of a and b, and a Born tensor is that of the atom at its site's listed position, with a row for each direction of the field. An element's sites are numbered in the structure's order.", "The listed frequencies are harmonic, at Γ and transverse, with each degenerate set given once. Stability away from Γ wasn't calculated.", "The values leave out spin–orbit coupling.", "The remaining notes are on the crystal's structure and ground state.", "Where empty 5f levels set the gap, that in r²SCAN can be far narrower than a hybrid functional's, and we haven't tested it against measurement.", "With spin–orbit coupling a gap in r²SCAN is usually too narrow, so it needn't be nearer the real one than the gap without."], "values": {"static_permittivity": 13.5, "electronic_permittivity": 4.2, "ionic_permittivity": 9.25, "refractive_index": 2.05, "principal_refractive_indices": [1.857, 2.132, 2.148], "birefringence": 0.291, "reflectance_below_the_gap": 0.119, "electronic_polarisability_Å3_per_formula_unit": 22.1, "static_permittivity_tensor": [[10.7, 0, -2.02], [0, 20.0, 0], [-2.02, 0, 9.68]], "electronic_permittivity_tensor": [[4.43, 0, -0.33], [0, 4.62, 0], [-0.33, 0, 3.56]], "born_charges_e": [{"site": "U", "mean": 5.75, "tensor": [[5.65, -0.42, 0.12], [0.16, 6.08, 0.03], [-0.1, 0.46, 5.52]]}, {"site": "I", "mean": 4.91, "tensor": [[5.13, 0.32, -0.94], [0.46, 5.76, -0.01], [-0.69, -0.38, 3.85]]}, {"site": "O1", "mean": -2.08, "tensor": [[-3.36, -0.64, -0.36], [-0.38, -1.93, -0.56], [0.29, -0.34, -0.96]]}, {"site": "O2", "mean": -1.6, "tensor": [[-0.62, 0.09, 0.05], [0.06, -1.49, -1.26], [0.07, -1.38, -2.7]]}, {"site": "O3", "mean": -2.27, "tensor": [[-2.89, -0.6, 0.41], [-0.2, -2.88, 1.28], [0.08, 0.68, -1.06]]}, {"site": "O4", "mean": -1.83, "tensor": [[-1.09, -0.71, 0.79], [-0.47, -2.5, 1.88], [0.3, 0.97, -1.91]]}], "infrared_active_frequencies_cm-1": [29, 43, 52, 81, 107, 111, 132, 150, 155, 166, 177, 191, 222, 238, 241, 244, 251, 271, 278, 345, 347, 354, 358, 431, 462, 623, 654, 713, 741, 782, 816, 894, 909], "permittivity_that_each_adds": [1.12, 1.97, 1.47, 0.04, 0.18, 0.03, 0.14, 0.03, 0.23, 0.0, 0.11, 0.08, 0.18, 0.16, 0.31, 0.16, 0.04, 0.07, 0.0, 0.24, 0.14, 0.03, 0.66, 0.34, 0.43, 0.31, 0.35, 0.1, 0.06, 0.07, 0.1, 0.02, 0.11], "other_optical_frequencies_cm-1": [62, 73, 75, 88, 113, 139, 144, 152, 153, 159, 194, 197, 224, 246, 261, 274, 348, 351, 363, 369, 469, 474, 678, 687, 749, 750, 783, 840, 840, 859], "highest_polar_longitudinal_frequency_cm-1": 962}, "structure": {"cell": {"a": 4.247, "b": 16.581, "c": 5.731, "beta": 117.58}, "sites": [["U", "2a", 0, 0, 0], ["I", "4e", 0.4011, 0.162, 0.7202], ["O", "4e", 0.1635, 0.6306, 0.7439], ["O", "4e", 0.1816, 0.0554, 0.3013], ["O", "4e", 0.4214, 0.0642, 0.8883], ["O", "4e", 0.4443, 0.7261, 0.4964]], "relaxed_in": "r²SCAN", "starting_structure": "a measured one from the Crystallography Open Database"}, "ground_state": {"method": "r²SCAN", "program": "dft", "energy_above_hull_meV_per_atom": 0, "magnetic_order": "none"}, "notes_on_the_results": {"notes": ["Of the 9.25 that the ions add to the mean permittivity, 1.97 comes from the vibration at 43 cm⁻¹ (kinetic energy 62% U, 20% I and 18% O), 1.47 from that at 52 cm⁻¹ (56% U, 23% I and 22% O) and 1.12 from that at 29 cm⁻¹ (53% U, 26% I and 21% O). The polar vibrations' mean frequency, weighted by what each adds and taken over inverse squares, is 55 cm⁻¹.", "The lowest optical vibration's kinetic energy is 53% U, 26% I and 21% O, and the highest one's 87% O and 12% U.", "The structure's symmetry forbids piezoelectricity."]}, "run_times": {"this_property": ["r²SCAN DFPT Γ-point phonons, permittivity and Born charges with their ground state (22 atoms, 40 k-points, 96-point k-mesh for the field's response in a reduced basis): 22 min on 16 vCPUs (Intel Xeon)."]}}